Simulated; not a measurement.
{"formula": "Sr4Nb3O10(PO4)", "space_group": "P1", "property": "refractive index and optical absorption", "method": {"name": "r²SCAN by independent particles, moved to HSE06's gap, without excitons, local fields, phonons or spin–orbit coupling", "program": "dft", "known_error": "In our tests on 54 crystals with direct gaps over 1.2 eV, it missed the refractive index measured below the gap by 3% on average, while Abbe numbers were about a quarter too high, and absorption near the edge was often only half the measured."}, "notes": ["The onsets share the error of HSE06's gap. In our tests on 25 oxides of early transition metals to which it gave 2 to 4 eV, HSE06 missed the measured gap, mostly an edge of absorption, by 0.4 eV on average, and was usually too wide.", "The remaining notes are on the crystal's structure and ground state.", "The gap in r²SCAN is typically 20 to 30% too narrow, by our tests."], "values": {"refractive_index_at_long_wavelengths": 1.98, "electronic_permittivity": 3.9, "refractive_index_at_589_nm": 2.02, "refractive_index_at_589_nm_by_polarisation": {"at 20° from a": 1.99, "at 42° from c": 2.0, "at 40° from b": 2.07}, "birefringence_at_long_wavelengths": 0.069, "birefringence_at_589_nm": 0.072, "abbe_number": 30, "onset_of_direct_absorption_at_1_per_μm_eV": 4.23, "onset_above_band_gap_eV": 0.66, "onset_of_direct_absorption_at_10_per_μm_eV": 5.29, "direct_absorption_at_589_nm_per_μm": 0, "efficiency_of_an_ideal_solar_cell_0.5_μm_thick_by_direct_absorption_percent": 0.0}, "structure": {"cell": {"a": 4.076, "b": 5.677, "c": 13.172, "alpha": 95.17, "beta": 97.86, "gamma": 90.86}, "sites": [["Sr", "1a", 0, 0, 0], ["Sr", "1a", 0.1243, 0.5547, 0.2395], ["Sr", "1a", 0.2795, 0.0986, 0.5545], ["Sr", "1a", 0.8259, 0.6455, 0.7341], ["Nb", "1a", 0.5157, 0.4925, 0.0152], ["Nb", "1a", 0.6071, 0.0441, 0.2371], ["Nb", "1a", 0.7543, 0.5875, 0.4594], ["P", "1a", 0.2827, 0.1393, 0.7929], ["O", "1a", 0.0474, 0.4723, 0.027], ["O", "1a", 0.1327, 0.0244, 0.2225], ["O", "1a", 0.2208, 0.5827, 0.4385], ["O", "1a", 0.3169, 0.3544, 0.7313], ["O", "1a", 0.3655, 0.9166, 0.7264], ["O", "1a", 0.4671, 0.1961, 0.9069], ["O", "1a", 0.5308, 0.6981, 0.9185], ["O", "1a", 0.5932, 0.2045, 0.1085], ["O", "1a", 0.5918, 0.7195, 0.1338], ["O", "1a", 0.6673, 0.3316, 0.32], ["O", "1a", 0.6811, 0.8179, 0.3364], ["O", "1a", 0.7689, 0.3537, 0.5476], ["O", "1a", 0.7776, 0.8384, 0.5575], ["O", "1a", 0.9336, 0.0892, 0.8139]], "relaxed_in": "r²SCAN", "starting_structure": "a calculated one from the Alexandria database"}, "ground_state": {"method": "r²SCAN", "program": "dft", "energy_above_hull_meV_per_atom": 63, "magnetic_order": "none"}, "notes_on_the_results": {"notes": ["Every transition is moved up by 1.06 eV, which makes the least direct gap 4.23 eV, as in HSE06. The band gap in HSE06 is 3.56 eV, and without phonons nothing is absorbed between the two.", "The transition across r²SCAN's least direct gap, at Γ, is weak: its Kane energy 2|p|²/m is 0.18 eV, as a mean over polarisations. The first transition at that point whose mean Kane energy is 1 eV or more lies 1.18 eV higher.", "Some polarisation reaches 1 per μm at 4.23 eV, and at 4.89 eV all of them do, a spread of 0.67 eV. The first polarisation lies at 42° from c and the last at 41° from c, 82° apart. In between, the strongest absorption falls back to 0.93 per μm, at 4.59 eV.", "Up to 11 eV, the mean ε₂, smoothed by 0.1 eV, has peaks of 5.8 at 6.6 eV and 4.5 at 9.9 eV."]}, "run_times": {"this_property": ["HSE06 single point with band energies (22 atoms, 36 k-points, bands at 5 k-points): 40 s on 16 vCPUs (AMD EPYC).", "r²SCAN single point with independent-particle optics (22 atoms, 60 k-points, 30-point k-mesh for the optics, 184 bands, k·p interpolation between the k-points): 45 s on 16 vCPUs (AMD EPYC).", "r²SCAN single point with independent-particle optics (22 atoms, 60 k-points, 1 k-point for the optics, 70 empty bands): 23 s on 16 vCPUs (AMD EPYC).", "Together these used 29 vCPU-minutes."]}}